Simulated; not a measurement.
{"formula": "ScZr2Zn2", "space_group": "Cmcm", "property": "electric field gradients and quadrupole couplings", "method": {"name": "r²SCAN", "program": "dft", "known_error": "In our tests on 74 crystals, 83 quadrupole couplings of various elements lay typically 10% from the measured ones, and within 25% four times in five, though small ones can be far off."}, "notes": ["The gradients are for atoms at rest. Vzz is the tensor's principal value of largest size. A coupling is the size of eQVzz/h, for the isotope's tabulated quadrupole moment Q (Stone, IAEA, INDC(NDS)-0833, 2021). A site's number counts its element's sites in the structure's order."], "caution": "Some of these results are doubtful; see the notes after them.", "values": {"sites": {"Sc": {"Vzz_1e21_V_per_m2": -1.87, "asymmetry": 0.57, "Vzz_axis": "along b", "isotope": "45Sc", "quadrupole_coupling_size_MHz": 9.93, "highest_NQR_line_MHz": 2.06}, "Zr1": {"Vzz_1e21_V_per_m2": 8.75, "asymmetry": 0.46, "isotope": "91Zr", "quadrupole_coupling_size_MHz": 37.2, "highest_NQR_line_MHz": 10.8}, "Zr2": {"Vzz_1e21_V_per_m2": -1.97, "asymmetry": 0.25, "isotope": "91Zr", "quadrupole_coupling_size_MHz": 8.39, "highest_NQR_line_MHz": 2.49}, "Zn1": {"Vzz_1e21_V_per_m2": 1.31, "asymmetry": 0.85, "isotope": "67Zn", "quadrupole_coupling_size_MHz": 3.88, "highest_NQR_line_MHz": 1.05}, "Zn2": {"Vzz_1e21_V_per_m2": -1.09, "asymmetry": 0.55, "isotope": "67Zn", "quadrupole_coupling_size_MHz": 3.22, "highest_NQR_line_MHz": 0.916}}}, "structure": {"cell": {"a": 3.313, "b": 24.751, "c": 4.743}, "sites": [["Sc", "4c", 0, 0.1475, 0.25], ["Zr", "4c", 0, 0.7668, 0.25], ["Zr", "4c", 0, 0.9549, 0.25], ["Zn", "4c", 0, 0.3635, 0.25], ["Zn", "4c", 0, 0.5524, 0.25]], "relaxed_in": "r²SCAN", "starting_structure": "a calculated one from the Alexandria database"}, "ground_state": {"method": "r²SCAN", "program": "dft", "energy_above_hull_meV_per_atom": 29, "magnetic_order": "none"}, "notes_on_the_results": {"notes": ["At Zr1, Zr2, Zn1 and Zn2, a coarser mesh of k-points may change the gradient by up to a quarter, or by 0.04 × 10²¹ V/m² where it is small.", "Where the asymmetry is near 1, Vzz's sign and axis say little."]}, "run_times": {"this_property": ["r²SCAN single point with electric field gradients, 2 runs (10 atoms): 16 s (1,120 k-points) and 29 s (2,250 k-points) on 16 vCPUs (AMD EPYC)."]}}